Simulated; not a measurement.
{"formula": "Y5PtBi2", "space_group": "Pnma", "property": "orbital make-up of the electronic states", "method": {"name": "r²SCAN+rVV10, with Löwdin's projections of the states", "program": "our DFT code", "known_error": "In our tests on 61 crystals, our DFT code and VASP agreed within 0.05 eV on a centre and 1 point on a share nine times in ten, but another choice of orbitals often changes a share by 10 to 60% of itself, and typically moves a centre by 0.1 eV, or by 0.3 for an early metal's d and 0.7 for a metal's p."}, "notes": ["Our DFT code projects the states on free atoms' orbitals, made orthogonal by Löwdin's method, and our own script averages over energy, so counts and shares are approximate.", "A shell's centre is the mean energy of the middle 80% of its filled states, over all its element's atoms, and its marks are the means around their 10% and 90% points. Its count includes its share of the bonds, so a formally empty shell has one too.", "Energies are from the Fermi level, and states are counted down to −12 eV, or −17 for Y 4d, Bi 6s and Bi 6p. A shell may have gaps between its marks, so its centre is a mean and needn't be a level. Weight in a distant band can pull a mark far out, and the centre too.", "Densities of states are of both spins, and are converged to about 5%, except beside narrow peaks and in dips. Those at the Fermi level are averaged over about 0.1 eV, so beside a steep edge they take in its tail.", "The rest of the states lies in shells that aren't named, such as most elements' outer s, or in no orbital, as between the atoms. Most metals' empty p shells aren't projected on, so their neighbours' counts and shares take in part of that weight.", "The d shell of Y is wide enough to take in part of the neighbours' states, so its weight in the filled states and at the Fermi level can be too high.", "These states are calculated without spin–orbit coupling, which would split Bi 6p and Pt 5d."], "caution": "The crystal's structure or ground state is in some doubt; see the notes after the results.", "values": {"filled_shells": {"Y 4d": {"electrons_per_atom": 2.0, "centre_eV": -2.09, "lower_mark_eV": -5.4, "upper_mark_eV": -0.3}, "Pt 5d": {"electrons_per_atom": 8.8, "centre_eV": -3.85, "lower_mark_eV": -4.2, "upper_mark_eV": -3.4}, "Bi 6s": {"electrons_per_atom": 1.6, "centre_eV": -11.5, "lower_mark_eV": -11.8, "upper_mark_eV": -10.8}, "Bi 6p": {"electrons_per_atom": 3.8, "centre_eV": -3.09, "lower_mark_eV": -4.4, "upper_mark_eV": -1.9}}, "states_at_the_fermi_level_per_eV_per_atom": 0.48, "mean_states_per_eV_per_atom_in_ranges_from_the_fermi_level": {"−1.5 to 0 eV": 0.56, "−0.3 to 0 eV": 0.58, "0 to 0.3 eV": 0.63, "0 to 1.5 eV": 0.84}, "shares_at_the_fermi_level_percent": {"Y 4d": 78, "Bi 6p": 4, "Pt 5d": 2, "the rest": 16}, "states_at_the_fermi_level_per_eV_per_atom_of_its_element": {"Y 4d": 0.6, "Pt 5d": 0.088, "Bi 6s": 0.008, "Bi 6p": 0.075}}, "structure": {"cell": {"a": 12.409, "b": 8.947, "c": 8.076}, "sites": [["Y", "4c", -0.0008, 0.25, 0.0493], ["Y", "4c", 0.2091, 0.25, 0.3342], ["Y", "4c", 0.3074, 0.25, 0.8671], ["Y", "8d", 0.0692, 0.0444, 0.6781], ["Pt", "4c", 0.4888, 0.25, 0.0781], ["Bi", "8d", 0.1734, 0.5077, 0.0625]], "relaxed_in": "r²SCAN+rVV10", "starting_structure": "a calculated one from the Materials Cloud three-dimensional crystals database, as copied in the data set Massive Atomic Diversity"}, "ground_state": {"method": "r²SCAN+rVV10", "program": "our DFT code", "energy_above_hull_meV_per_atom": 0, "magnetic_order": "ferromagnetic", "kind_of_order_is_decided_in_this_method": false}, "notes_on_the_results": {"notes": ["Within 1.5 eV of the Fermi level the density of states, per eV and atom and averaged over about 0.1 eV, is highest (1.08) at +0.80 eV. Within 1.5 eV of the Fermi level it is lowest (0.30) at the lower end of that range.", "The remaining notes are on the crystal's structure and ground state.", "The magnetic order is undecided, since a rougher run with opposed spins, which are slight within the atomic spheres, ended near or below parallel spins and wasn't followed up. DFT often gives a metal weak moments that the real one lacks, so this one's may not be real."]}, "run_times": {"this_property": ["Our DFT code, r²SCAN+rVV10 single point with density of states, 2 runs (32 atoms, 384-point k-mesh for the density of states, spin-polarised): 10 min (60 k-points) and 27 min (210 k-points) on 16 vCPUs (AMD EPYC)."]}}